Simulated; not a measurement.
{"kind": "the pinning of a ferroelectric domain wall by a point defect", "material": "Hf₀.₅Zr₀.₅O₂ (ordered, in planes that alternate along a)", "phase": "the polar orthorhombic phase (Pca2₁), with its long axis a, its polar and spacer layers of oxygen stacked along b, and its polar axis c. Its non-polar parent is taken as the cubic fluorite", "condition": "on its own relaxed lattice", "wall": "head-to-tail 90° wall on (011), a twin that exchanges b and c, by the operation (a,c,b)", "domains": "B is A under the operation (a,c,b) about a cation's site of the cubic fluorite. The tetragonal pattern is the oxygen columns' alternating shift along a.", "route": "As the wall moves, each oxygen stays within its own tetrahedron of cations.", "defect": "Zr in place of Hf, neutral", "site": "at (0, 0, 0) of the non-polar parent's cell", "method": "Plane-wave PAW DFT at 0 K, with no applied field and no zero-point energy, in our DFT code, whose builds are named with the runs below. The main method is r²SCAN+rVV10, on whose forces the structures were relaxed. The periodic cell has 264 sites and two walls, and is 39 Å long. Its vectors are held at the clean cell's, midway through a step. The defect repeats every 8.9 Å along the wall, one to 75 Å², and every energy is for that area. One wall was put at 4 places, 3.6 Å apart. At each, the defect began on its own site, wherever the switching had carried that, and its diffusion wasn't searched. Deep in a domain the defect lies 12.2 Å or more from either wall. Each time DFT relaxed it, the learned potential PET-MAD then relaxed 11 shaken copies, and DFT tried the lowest other forms that it found, and those from the wall's other places, if any. PET-MAD also relaxed up to 10 starts each time with one nearby oxygen moved by about 1 Å. DFT tried up to three low forms from those, and any like forms from the other places, short of a hop, which lowered none of the structures. A wall's stated distance leaves out any slide or lean of under a fifth of a step. At its lowest place, the host's moves and any empty site count from a clean cell whose wall lies only about there, which can shift them by 0.1 Å or more. A climbing elastic band joins each place to the next. It began on the clean wall's path, and on another too where PET-MAD found a lower one from other orders of the moving rows. The values in r²SCAN, PBEsol, LDA and HSE06 are single points on the main method's structures, stretched to each one's own lattice, which tend to agree better than separate relaxations would. Our DFT code's energies are on a shifted 2×2×1 k-mesh, at a cutoff of 540 eV (510 in HSE06). Its search for lower electronic states was on for each of those points, which were closed shells, without spin.", "numerical_checks": "For 55 cases in AlN, GaN and ZnO, a cell of 1.5 or 2 times the area, with longer columns, changed 54 bindings by 0.012 eV on average (7% of their mean size, and 0.15 eV at most, though some under 0.04 eV rose by half or more), and one by 0.22 eV, or 46% (GaN's N vacancy with a charge of +3, which took another form in the wider cell). But the barrier through the defect, less the clean wall's, fell in 46 of the 47 that have one, on average by about 100% of its mean size, and in nine enough to change its sign. For three defects in PbTiO₃, at 2.25 times the area, those two changes were 27% and 87%. For six at HfO₂'s Pbca wall, at twice the area, they were 7% and 104%, and for a charged vacancy the second changed sign. At another of HfO₂'s (010) walls three bindings fell by 8 to 38%, most for a charged vacancy that had held the wall partway through a step. So barriers, and such bindings, hold only for the cell that is named. Other walls of fluorites, and the niobates, hadn't been compared so. In 16 cases VASP's bindings on the same structures differed by 4% on average. Three times as many shaken copies changed none of 15 defects in AlN, HfO₂ and PbTiO₃ by over 1 meV, but shakes can miss a lower form altogether. Only fluorites can have had such starts, and the method says if they did. ", "series": ["The head-to-tail 90° wall on (011), a twin that exchanges b and c, by the operation (a,c,b), moving so that each oxygen stays within its own tetrahedron of cations, in Hf₀.₅Zr₀.₅O₂ (ordered, in planes that alternate along a), on its own relaxed lattice, with a defect at (0, 0, 0) of the non-polar parent's cell, in a supercell of 264 sites, changing the defect", "The head-to-tail 90° wall on (011), a twin that exchanges b and c, by the operation (a,c,b), moving so that each oxygen stays within its own tetrahedron of cations, with Zr in place of a cation, neutral, at (0, 0, 0) of the non-polar parent's cell, in a supercell of 264 sites, changing the crystal"], "lab_check": "No measured wall energy, barrier or binding energy was found for HfO₂ or ZrO₂, so these values are unchecked. Of the first twelve 180° walls calculated in Hf₀.₅Zr₀.₅O₂, the main method's lowest is the one that is locally Pbca, which is the one that has been imaged (PMC8814215). That is a weak test, since earlier calculations agree. A preprint's line scans find more La at two of HfO₂'s walls than in the domains (arXiv:2603.15041), and our mark, set beforehand, was that La paired with a vacancy binds by over 0.05 eV at more than half of the walls. It does so at four of the six that were calculated, one of them by only 0.07 eV, and the other two give no binding, since the vacancy hops. That too is weak, as it tests only a sign, and our rule for telling a hop was settled after those runs.", "frame": "The wall lies in the xy plane, with the domain A above it and B below, and a step moves it upwards, so that B grows. From the non-polar parent, A's cations are shifted against its anions towards +x, and B's towards −x, and at a 90° wall both towards +z as well. A row is a line of atoms along x.", "meanings": "The binding energy is how far the lowest of the wall's places lies below the defect deep in the domain that it prefers. It's about zero or negative for a defect that repels the wall. The highest climb is the largest rise from any place to a later one as the wall passes, where steps beyond those calculated are taken to have the clean barrier.", "binding_energy_eV": {"r²SCAN+rVV10": 0.004, "r²SCAN": 0.002, "PBEsol": 0.002, "LDA": 0.003, "HSE06": 0.003}, "energy_deep_in_B_less_that_deep_in_A_eV": {"r²SCAN+rVV10": 0.0, "r²SCAN": 0.0, "PBEsol": 0.0, "LDA": 0.0, "HSE06": 0.001}, "clean_wall's_barrier_eV": {"r²SCAN+rVV10": 0.067, "r²SCAN": 0.054, "PBEsol": 0.068, "LDA": 0.088, "HSE06": 0.041}, "barrier_of_the_step_through_the_defect_upwards_and_downwards_eV": {"r²SCAN+rVV10": [0.06, 0.074], "r²SCAN": [0.049, 0.062], "PBEsol": [0.063, 0.075], "LDA": [0.08, 0.092], "HSE06": [0.038, 0.048]}, "highest_climb_to_pass_the_defect_upwards_and_downwards_eV": {"r²SCAN+rVV10": [0.077, 0.081], "r²SCAN": [0.064, 0.066], "PBEsol": [0.077, 0.079], "LDA": [0.098, 0.102], "HSE06": [0.046, 0.05]}, "agreement": "Every method puts the defect's binding energy to the wall within 0.02 of zero. Every method puts the barrier of the step through the defect, as the mean of its two directions, less the clean wall's within 0.02 of zero. Every method puts the highest climb to pass the defect, in the harder direction, less the clean wall's barrier within 0.02 of zero.", "as_the_wall_passes": {"states": ["defect deep in A", "wall 5.7 Å below the defect", "top of band 1", "wall 2.1 Å below the defect", "top of band 2", "wall 1.5 Å above the defect", "top of band 3", "wall 5.1 Å above the defect", "defect deep in B"], "energies_eV": {"r²SCAN+rVV10": [0.0, 0.003, 0.077, 0.01, 0.07, -0.004, 0.064, 0.0, 0.0], "r²SCAN": [0.0, 0.004, 0.064, 0.011, 0.06, -0.002, 0.051, 0.0, 0.0], "PBEsol": [0.0, 0.003, 0.077, 0.009, 0.073, -0.002, 0.066, 0.001, 0.0], "LDA": [0.0, 0.003, 0.098, 0.009, 0.089, -0.003, 0.086, 0.002, 0.0], "HSE06": [0.0, 0.003, 0.046, 0.007, 0.045, -0.003, 0.038, -0.001, 0.001]}}, "in_r²SCAN+rVV10": {"clean_wall_energy_mJ_per_m2": 290, "single_domain": {"lattice_Å": {"a": 5.251, "b": 5.039, "c": 5.063}, "change_of_polarisation_as_the_wall_passes_by_Berry_phases_µC_per_cm2": 76.5}, "deep_in_A": {"Zr in place of Hf": {"distances_to_the_nearest_counter_ions_Å": [2.03, 2.12, 2.14, 2.15, 2.16, 2.25, 2.25, 3.25], "Bader_charge": 2.69}, "furthest_move_of_a_host_atom": "O, by 0.02 Å"}, "deep_in_B": {"Zr in place of Hf": {"distances_to_the_nearest_counter_ions_Å": [2.03, 2.12, 2.14, 2.15, 2.16, 2.25, 2.25, 3.26], "Bader_charge": 2.69}, "furthest_move_of_a_host_atom": "O, by 0.02 Å"}, "at_the_lowest_of_the_wall's_places": {"Zr in place of Hf": {"distances_to_the_nearest_counter_ions_Å": [2.03, 2.09, 2.11, 2.16, 2.18, 2.21, 2.35, 3.15], "Bader_charge": 2.69}, "furthest_move_of_a_host_atom": "O, by 0.02 Å"}}, "from_the_last_filled_level_to_the_first_empty_one_on_the_k-mesh_deep_in_A_deep_in_B_and_at_the_lowest_place_eV": {"r²SCAN+rVV10": [4.58, 4.58, 4.6], "HSE06": [5.7, 5.71, 5.74], "with_the_walls_and_no_defect": {"r²SCAN+rVV10": 4.63, "HSE06": 5.75}}, "structure_in_r²SCAN+rVV10": {"about": "The atoms within 3.9 Å of the defect at the lowest of the wall's places, in Å from it.", "atoms": ["Zr 0.000 0.000 0.000", "O -1.749 -0.949 -0.422", "O 1.632 -1.270 -0.311", "O 0.005 0.982 1.867", "O 0.439 0.635 -2.018", "O -1.350 1.702 -0.169", "O 1.750 1.348 -0.008", "O 0.144 -1.660 1.659", "O 0.014 -1.997 -2.440", "Hf 3.407 -0.271 -0.095", "Zr 1.748 2.383 -1.820", "Zr 1.865 2.371 1.804", "Hf 0.192 -0.321 3.500", "Zr -1.670 2.574 1.740", "Zr -1.679 -2.687 1.742", "O -1.757 -0.931 3.051", "Hf -0.161 -0.279 -3.714", "Zr -1.922 2.621 -1.890", "Hf -3.751 -0.274 -0.098", "Zr -1.926 -2.635 -1.892", "O -1.343 -3.553 -0.169", "Zr 1.750 -2.868 -1.820", "Zr 1.870 -2.882 1.805"]}, "run_times": ["r²SCAN+rVV10 relaxation of the unit cell in our DFT code, with starts or steps proposed by the learned potential PET-MAD, and its Berry phases (12 atoms): 67 s on 8 vCPUs (AMD EPYC).", "r²SCAN+rVV10 relaxations and elastic bands of a clean wall in our DFT code, with starts or steps proposed by the learned potential PET-MAD and a rough term for long-range fields (132 atoms): 2,234 s on 16 vCPUs (AMD EPYC).", "r²SCAN+rVV10 single points in our DFT code, with a search for lower electronic states, 3 runs (132 to 264 atoms): 2,261 to 6,454 s each on 16 vCPUs (Intel Xeon).", "r²SCAN+rVV10 relaxations and elastic bands of the clean wall in the defect's cell, in our DFT code, with starts or steps proposed by the learned potential PET-MAD (264 atoms): 5,645 s on 32 vCPUs (Intel Xeon).", "r²SCAN+rVV10 relaxations of the defect with the wall at one place, in our DFT code, with starts or steps proposed by the learned potential PET-MAD, 6 runs (264 atoms): 363 to 790 s each on 16 vCPUs (AMD EPYC, Intel Xeon).", "r²SCAN+rVV10 relaxations in our DFT code, where the defect's forms at the wall's places differed, from each other's: 11 s on 16 vCPUs (AMD EPYC).", "a search by the learned potential PET-MAD for forms of the defect with one anion moved far, and r²SCAN+rVV10 relaxations in our DFT code of any low ones, 6 runs: 78 to 196 s each on 16 vCPUs (AMD EPYC, Intel Xeon).", "r²SCAN+rVV10 elastic bands of one step of the wall, in our DFT code, with starts or steps proposed by the learned potential PET-MAD, 3 runs (264 atoms): 3,340 to 4,202 s each on 16 vCPUs (Intel Xeon).", "r²SCAN relaxation of the unit cell in our DFT code, with starts or steps proposed by the learned potential PET-MAD, and its Berry phases (12 atoms): 382 s on 8 vCPUs (Intel Xeon).", "r²SCAN single points in our DFT code, with a search for lower electronic states, 2 runs (264 atoms): 1,920 to 4,505 s each on 16 vCPUs (AMD EPYC).", "PBEsol relaxation of the unit cell in our DFT code, with starts or steps proposed by the learned potential PET-MAD, and its Berry phases (12 atoms): 91 s on 8 vCPUs (AMD EPYC).", "PBEsol single points in our DFT code, with a search for lower electronic states, 2 runs (264 atoms): 416 to 1,401 s each on 16 vCPUs (AMD EPYC).", "LDA relaxation of the unit cell in our DFT code, with starts or steps proposed by the learned potential PET-MAD, and its Berry phases (12 atoms): 161 s on 8 vCPUs (Intel Xeon).", "LDA single points in our DFT code, with a search for lower electronic states, 2 runs (264 atoms): 632 to 851 s each on 16 vCPUs (AMD EPYC).", "HSE06 relaxation of the unit cell in our DFT code, with starts or steps proposed by the learned potential PET-MAD (12 atoms): 289 s on 8 vCPUs (Intel Xeon).", "HSE06 single points in our DFT code, with a search for lower electronic states, 2 runs (264 atoms): 8,632 to 17,261 s each on 32 vCPUs (Intel Xeon)."]}